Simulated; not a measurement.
{"formula": "La2BiCuSe5", "space_group": "Cmc2_1", "property": "spontaneous polarisation and its reversal", "method": {"name": "r²SCAN+rVV10, by the Berry phase along a path from a relaxed non-polar structure, at 0 K", "program": "The DFT code, with our own scripts for that structure, the path, the branch and the barrier", "known_error": "In our tests on 22 ferroelectric phases, the polarisation at 0 K was typically 28% from the one measured at finite temperature and usually too high, by half or more in all five with barriers under 5 meV per atom. At worst it was 6.6 times the measured one in SrBi₂Ta₂O₉ and 3.5 times in Sn₂P₂S₆, or 1.9 and 2.3 times other published values, which we took up only after seeing those misses. No measurement tests the barrier or the field."}, "notes": ["The polarisation is the change from the reference, a non-polar structure halfway to the reversed crystal, on the one branch that the Berry phase follows over 6 points of a path from there to the crystal, which are interpolated and not relaxed. It is the charge that this route carries, and one that moves other atoms, or turns whole molecules, can give another size or the opposite sign.", "The reference was relaxed with its symmetry held, and is given with its own axes, origin and order of sites.", "The shifts of the crystal's sites run from the reference to the crystal, and are measured from the mean of the Se atoms.", "The reference is the top of the path. Another route could be easier.", "The ideal field comes from the path's steepest slope of the energy against the polarisation, with the whole crystal turning over at once. Real crystals switch at far lower fields, by moving the walls between domains, if they don't break down first.", "The search went on to far references, which take a large shear, or a shift of over 1.2 Å for some atom or 0.56 Å as a root mean square.", "Of three far references that were found, DFT was given only the two that a learned potential, PET-OMat, chose after relaxing each itself. No value here is the potential's.", "References were sought only in the crystal's primitive cell. An antipolar order that needs a larger cell wasn't tried, and could lie far lower, even below the crystal.", "Where a cation has a lone pair, as Pb, Bi and Sn can, r²SCAN can greatly overstate the polar distortion, as it did in PbTiO₃ and Sn₂P₂S₆.", "Spin–orbit coupling, which the path leaves out, may narrow the gap along it, and if it closes the gap the polarisation doesn't hold.", "The remaining notes are on the crystal's structure and ground state.", "The ground state's band edges weren't searched for again with spin–orbit coupling, so its gap with that may be too wide. The ground state's two gaps alone don't show whether spin–orbit coupling has inverted the bands.", "r²SCAN+rVV10 puts Cu's and Ag's filled d levels too high, so such a compound's gap is typically 0.6 to 1.1 eV too narrow, and can close.", "With spin–orbit coupling a gap in r²SCAN+rVV10 is usually too narrow, unless the bands are inverted, so it needn't be nearer the real one than the gap without."], "structure": {"cell": {"a": 4.146, "b": 17.677, "c": 12.364}, "sites": [["La", "4a", 0, 0.1154, 0], ["La", "4a", 0, 0.1157, 0.3782], ["Bi", "4a", 0, 0.1867, 0.6845], ["Cu", "4a", 0, 0.4971, 0.7002], ["Se", "4a", 0, 0.0353, 0.6198], ["Se", "4a", 0, 0.2943, 0.0215], ["Se", "4a", 0, 0.297, 0.3534], ["Se", "4a", 0, 0.3553, 0.6859], ["Se", "4a", 0, 0.4926, 0.3939]], "relaxed_in": "r²SCAN+rVV10", "starting_structure": "a calculated one from the Alexandria database"}, "values": {"spontaneous_polarisation_μC_per_cm2": 20.1, "switching_barrier_upper_bound_meV_per_atom": 51.0, "polar_well_depth_upper_bound_meV_per_atom": 51.0, "ideal_switching_field_upper_bound_MV_per_cm": 25.9, "its_components_along_the_axes_μC_per_cm2": {"c": 20.1}, "quanta_between_branches_μC_per_cm2": {"c": 43.7}, "shifts_along_the_polarisation_Å": {"La1": 0.27, "La2": 0.33, "Bi": 0.24, "Cu": 0.44, "Se1": -0.56, "Se2": 0.31, "Se3": 0.25, "Se4": 0.26, "Se5": -0.26}, "reference_band_gap_eV": 0.58, "reference_energy_above_the_crystal_meV_per_atom": 51.0, "reference_structure": {"space_group": "Cmcm", "cell": {"a": 4.218, "b": 17.881, "c": 12.159}, "sites": [["La", "8f", 0, 0.3855, 0.0633], ["Bi", "4c", 0, 0.6831, 0.25], ["Cu", "4c", 0, 0.9819, 0.25], ["Se", "4a", 0, 0, 0], ["Se", "4c", 0, 0.5313, 0.25], ["Se", "4c", 0, 0.8507, 0.25], ["Se", "8f", 0, 0.202, 0.0819]]}}, "ground_state": {"method": "r²SCAN+rVV10", "program": "dft", "energy_above_hull_meV_per_atom": 13, "magnetic_order": "none"}, "notes_on_the_results": {"notes": ["The path has a gap at every point that was calculated.", "A far one, in space group C2/c, lies 262 meV per atom above the crystal. It gives no polarisation, since it has no gap, or one under 0.15 eV, in r²SCAN+rVV10 (whose gaps are usually too narrow)."]}, "run_times": {"this_property": ["r²SCAN+rVV10 relaxation, 5 runs (18 atoms): from 41 s (108 k-points, 6 steps) to 72 s (81 k-points, 11 steps) on 16 vCPUs (Intel Xeon), summing to 4.8 min.", "r²SCAN+rVV10 single point, 3 runs (18 atoms): from 27 s (120 k-points) to 64 s (240 k-points) on 16 vCPUs (Intel Xeon), summing to 2.1 min.", "r²SCAN+rVV10 single point with band energies, 3 runs (18 atoms, 81 k-points): from 19 s (bands at 7 k-points) to 33 s (bands at 88 k-points) on 16 vCPUs (Intel Xeon), summing to 79 s.", "r²SCAN+rVV10 single point with Berry-phase polarisation, 6 runs (18 atoms, 72 k-points): 64 s to 2.0 min each on 4 vCPUs (Intel Xeon), summing to 8.8 min.", "The learned potential PET-OMat, screening of polarisation-switching paths (18 atoms, 3 paths): 40 s on 4 vCPUs (AMD EPYC).", "Together these used 2.8 vCPU-hours."]}}